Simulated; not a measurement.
{"material": "amorphous SiO₂/largely crystalline HfO₂ with an oxide layer of La, at 3.6×10¹⁴ cations/cm²", "family": "thinner and thicker dipole layers between amorphous silica and largely crystalline hafnia", "design": {"dopant": "La", "codopant": null, "share": 50, "cations": 4}, "added_cations_1e14_per_cm2": {"La": 3.63}, "method": "Learned potentials made this structure. NEP89 quenched the two films, and PET-MAD relaxed them, and then, with every mass set to 25 u, melted the middle of the stack at 5000 K, held it at 3200 K for 4.5 ps, cooled it to 1400 K in 9 ps and then to 100 K, and relaxed it. r²SCAN at 500 eV (PAW, Γ point, dipole correction) then relaxed it for up to 12 steps, towards 0.12 eV/Å. Atoms tagged 0 stayed where the potentials put them, and those tagged 2 moved as one body. The undoped stacks' and crystalline oxides' values were calculated beforehand in the DFT code, with the same PAW files. A threshold shift is the vacuum step of a blank, which is the same stack with a layer of HfO₂, less this stack's. The blank's layer has as many cations as this one. What HSE06 adds to the blank is taken from a blank with eight. No cell was tested for whether bonds still join the silica to the hafnia.", "check_against_measurements": "At this dose the method failed its check. With La, Al and Y, mean shifts from the blank were 0.165 V off, where predicting no shift gives 0.166, though the three came out in the measured order. From the stack with no layer, which wasn't the check's zero, they were 0.05 V off. The measured values were interpolated or scaled from other doses, and the other elements and quantities are unchecked at this one. Measured with La alone, in other stacks: −55 mV for each 10¹⁴/cm² (Suarez-Segovia et al., IEEE Electron Device Letters), and −0.35 V from a cap of unknown dose (Sato et al., VLSI Symposium 2008).", "limits": "There is no silicon channel, gate metal or fixed charge, and the layer was put at the interface by hand. The potentials have no explicit long-range electrostatics. PET-MAD's energies favour large dipoles more than r²SCAN's do, so it probably exaggerates differences between layers. The slab's free faces can set its gap. The melt's height is fixed by an assumed volume for each oxide, which the added thickness mostly repeats.", "note": "This is one small glass. Its step scatters from glass to glass by 0.6 to 1.2 V, depending on the layer, so only the mean of many is a prediction. A state's shares are as the DFT code divides it among the atoms, and another division would give other shares.", "zero_of_the_shifts": "The blank only adds HfO₂ to HfO₂, which should shift nothing, yet its vacuum step lies 0.21 ± 0.05 V from that of the stack with no layer, for an unknown cause. So the zero of these shifts is unsure by about that much, and those from the blank were mostly more negative than the measured ones.", "threshold_shift_of_all_cells_V": {"mean": -0.358, "standard_error": 0.069, "cells": 128, "mean_from_the_stack_with_no_layer": -0.145}, "r2SCAN": {"vacuum_step_hafnia_less_silica_eV": -0.795, "slab_gap_eV": 4.502, "highest_filled_state_shares": {"O": 0.95, "Si": 0.01, "Hf": 0.02, "La": 0.01}, "lowest_empty_state_shares": {"O": 0.4, "Si": 0.0, "Hf": 0.6, "La": 0.0}, "threshold_shift_V": 0.109, "largest_force_left_eV_per_angstrom": 0.092, "dopants": {"La": {"effective_coordination_number": 5.17, "oxygen_bond_angstrom": 2.413, "share_of_its_oxygens_on_Si": 0.35, "share_of_its_oxygens_on_Hf": 0.7}}, "Si_O_Si_bridges": 41, "oxygens_on_one_Si": 14, "O_O_bonds": 0}, "structure_from_the_learned_potentials": {"cell_angstrom": [10.5, 10.5, 28.0], "elements": "O O O Si O Si Si Si O O O O O O Si O Si Si O O O O O O Si O Si O O Si Si Si O Si O O O Si Si O O O O O O O O Si O O O Si O Si O O O O O O Si O Si O Si O Si O Si O Si O O O O O O O Hf O O O O O O Hf Hf Hf O Hf O Hf O O Hf O O O O O O O O O O Hf O O Hf O O O O Hf O Hf Hf O O O O Hf O Hf O O Hf O O O Hf Hf O O Hf Hf Hf Hf O Hf Hf O O Hf La O La La O La O O O O", "tags": "1010001111111110011110001100010101011111001110111010111000000010011100001121121121221222111112221212112112221122111122222121122111112122222122211111111111", "positions_angstrom": [[4.453, 9.425, 12.173], [4.009, 0.845, 5.794], [0.193, 1.289, 12.025], [4.506, 9.771, 5.908], [3.148, 3.468, 6.261], [2.521, 4.906, 6.857], [3.464, 5.11, 9.824], [9.2, 2.966, 9.263], [6.787, 0.132, 12.094], [9.356, 8.089, 12.327], [8.724, 5.843, 11.164], [1.456, 8.754, 12.978], [2.0, 5.217, 10.447], [8.288, 1.768, 13.569], [7.088, 0.682, 13.573], [4.399, 2.02, 8.154], [7.486, 9.611, 6.1], [3.951, 2.168, 9.795], [1.818, 1.928, 14.147], [2.444, 1.873, 10.429], [0.547, 2.486, 17.136], [7.993, 0.663, 5.959], [10.472, 0.589, 6.343], [8.596, 8.468, 5.686], [5.411, 10.342, 11.284], [6.718, 7.446, 11.305], [9.773, 7.464, 6.242], [3.448, 8.718, 5.197], [9.188, 4.302, 8.371], [4.26, 0.913, 17.175], [3.411, 1.947, 6.856], [8.391, 7.451, 11.195], [0.634, 7.739, 5.352], [0.991, 2.29, 11.071], [2.069, 1.305, 7.514], [6.688, 8.601, 16.675], [0.751, 6.313, 12.421], [7.435, 8.471, 15.212], [1.733, 5.108, 12.061], [8.236, 3.219, 10.54], [2.666, 6.396, 6.149], [0.243, 10.16, 8.739], [8.729, 8.33, 9.848], [4.197, 3.718, 10.204], [1.057, 3.595, 12.156], [9.349, 5.873, 6.169], [5.817, 9.787, 9.829], [0.49, 7.889, 12.066], [0.693, 8.132, 10.422], [8.902, 1.745, 8.237], [4.834, 1.34, 10.875], [9.834, 4.478, 6.882], [4.323, 6.285, 10.613], [7.648, 4.598, 11.187], [0.199, 2.752, 9.765], [1.863, 9.152, 7.038], [10.144, 7.732, 7.818], [6.03, 9.548, 5.327], [9.42, 3.087, 6.077], [0.948, 4.583, 7.031], [9.185, 1.55, 6.637], [3.348, 5.159, 8.215], [5.866, 6.585, 10.18], [7.209, 9.273, 7.663], [2.166, 7.961, 5.923], [7.045, 4.345, 12.665], [10.224, 8.628, 9.198], [6.56, 5.142, 10.074], [1.078, 0.036, 7.399], [4.611, 9.432, 7.506], [5.838, 8.989, 8.461], [5.655, 7.423, 8.849], [5.646, 4.366, 19.047], [3.048, 4.034, 18.1], [1.741, 4.354, 22.75], [8.842, 9.579, 18.031], [5.961, 1.774, 14.085], [4.18, 0.845, 22.8], [10.331, 2.14, 13.886], [6.015, 7.844, 19.136], [1.776, 2.607, 20.794], [5.91, 6.162, 17.086], [1.74, 0.854, 22.747], [6.992, 7.848, 22.751], [0.571, 0.764, 19.126], [5.617, 4.348, 21.277], [0.369, 4.351, 21.275], [8.286, 6.097, 22.375], [0.709, 6.29, 17.007], [6.903, 2.682, 18.546], [5.127, 2.291, 17.384], [2.078, 6.007, 18.392], [5.03, 4.147, 14.943], [4.182, 4.347, 22.801], [5.617, 0.846, 21.278], [9.43, 0.85, 22.803], [0.634, 7.948, 19.127], [1.778, 9.599, 20.793], [8.992, 8.096, 15.524], [9.433, 4.349, 22.8], [3.491, 6.059, 16.884], [3.165, 7.955, 18.47], [9.749, 2.602, 20.985], [0.933, 9.534, 17.005], [7.364, 9.991, 14.596], [8.284, 9.597, 22.376], [9.754, 9.602, 20.987], [4.501, 2.597, 20.987], [6.862, 9.594, 18.532], [8.352, 1.733, 17.574], [7.027, 6.099, 20.791], [9.752, 6.099, 20.981], [8.689, 6.614, 17.951], [4.82, 4.446, 16.923], [6.531, 7.479, 14.322], [7.185, 3.441, 14.502], [8.283, 2.599, 22.378], [4.502, 9.596, 20.985], [7.028, 9.593, 20.794], [6.992, 4.351, 22.747], [1.742, 7.848, 22.744], [1.761, 2.648, 18.685], [1.778, 6.096, 20.788], [9.963, 7.923, 17.268], [8.201, 4.231, 18.926], [4.502, 6.097, 20.984], [0.366, 0.852, 21.277], [4.908, 9.956, 17.574], [2.989, 0.929, 18.276], [0.708, 4.407, 19.114], [1.973, 9.541, 18.752], [9.978, 0.719, 17.249], [9.434, 7.847, 22.797], [6.227, 0.856, 19.239], [0.369, 7.848, 21.272], [5.62, 7.846, 21.278], [3.033, 6.096, 22.373], [3.032, 2.598, 22.376], [4.182, 7.846, 22.801], [7.046, 5.929, 18.737], [3.034, 9.595, 22.375], [7.026, 2.597, 20.794], [6.989, 0.848, 22.747], [4.653, 7.823, 16.983], [3.797, 2.791, 13.592], [3.799, 8.346, 15.285], [4.506, 7.373, 13.317], [1.986, 10.072, 14.765], [7.055, 3.84, 16.532], [9.568, 4.38, 17.075], [10.223, 0.677, 15.241], [3.076, 5.098, 12.943], [3.684, 0.931, 15.686], [9.272, 3.712, 14.764]]}, "structure_after_r2SCAN": {"cell_angstrom": [10.5, 10.5, 28.0], "elements": "O O O Si O Si Si Si O O O O O O Si O Si Si O O O O O O Si O Si O O Si Si Si O Si O O O Si Si O O O O O O O O Si O O O Si O Si O O O O O O Si O Si O Si O Si O Si O Si O O O O O O O Hf O O O O O O Hf Hf Hf O Hf O Hf O O Hf O O O O O O O O O O Hf O O Hf O O O O Hf O Hf Hf O O O O Hf O Hf O O Hf O O O Hf Hf O O Hf Hf Hf Hf O Hf Hf O O Hf La O La La O La O O O O", "tags": "1010001111111110011110001100010101011111001110111010111000000010011100001121121121221222111112221212112112221122111122222121122111112122222122211111111111", "positions_angstrom": [[4.63, 9.562, 12.292], [4.009, 0.845, 5.794], [0.334, 1.2, 11.786], [4.506, 9.771, 5.908], [3.148, 3.468, 6.261], [2.521, 4.906, 6.857], [3.517, 5.116, 9.817], [9.304, 2.95, 9.226], [7.018, 0.175, 11.909], [9.434, 8.071, 12.285], [8.864, 5.904, 10.955], [1.596, 8.669, 12.846], [2.061, 5.268, 10.428], [8.667, 1.838, 13.289], [7.486, 0.733, 13.348], [4.399, 2.02, 8.154], [7.486, 9.611, 6.1], [4.056, 2.177, 9.78], [2.242, 1.85, 13.625], [2.563, 1.828, 10.316], [1.165, 2.594, 16.764], [7.993, 0.663, 5.959], [10.472, 0.589, 6.343], [8.596, 8.468, 5.686], [5.545, 10.403, 11.288], [6.792, 7.406, 11.251], [9.773, 7.464, 6.242], [3.448, 8.718, 5.197], [9.188, 4.302, 8.371], [4.812, 1.05, 16.843], [3.411, 1.947, 6.856], [8.47, 7.483, 11.133], [0.634, 7.739, 5.352], [1.109, 2.256, 10.896], [2.069, 1.305, 7.514], [7.288, 8.692, 16.382], [0.768, 6.241, 12.422], [7.984, 8.514, 14.906], [1.782, 5.07, 12.029], [8.409, 3.216, 10.538], [2.666, 6.396, 6.149], [0.243, 10.16, 8.739], [8.743, 8.433, 9.834], [4.259, 3.729, 10.204], [1.058, 3.572, 11.98], [9.349, 5.873, 6.169], [5.767, 9.784, 9.825], [0.56, 7.817, 12.017], [0.716, 8.051, 10.363], [8.902, 1.745, 8.237], [4.972, 1.416, 10.893], [9.834, 4.478, 6.882], [4.436, 6.236, 10.617], [7.825, 4.644, 11.047], [0.348, 2.743, 9.576], [1.863, 9.152, 7.038], [10.144, 7.732, 7.818], [6.03, 9.548, 5.327], [9.42, 3.087, 6.077], [0.948, 4.583, 7.031], [9.185, 1.55, 6.637], [3.348, 5.159, 8.215], [5.955, 6.537, 10.12], [7.209, 9.273, 7.663], [2.166, 7.961, 5.923], [7.252, 4.465, 12.536], [10.244, 8.633, 9.188], [6.681, 5.118, 9.953], [1.078, 0.036, 7.399], [4.611, 9.432, 7.506], [5.838, 8.989, 8.461], [5.655, 7.423, 8.849], [6.259, 4.49, 18.729], [3.639, 4.156, 17.796], [2.371, 4.479, 22.4], [9.458, 9.682, 17.688], [6.395, 1.804, 13.954], [4.81, 0.97, 22.45], [10.699, 2.134, 13.62], [6.62, 7.985, 18.791], [2.406, 2.732, 20.443], [6.495, 6.284, 16.78], [2.37, 0.979, 22.396], [7.623, 7.973, 22.401], [1.177, 0.887, 18.785], [6.248, 4.473, 20.927], [0.999, 4.476, 20.924], [8.916, 6.222, 22.024], [1.313, 6.403, 16.647], [7.503, 2.798, 18.202], [5.7, 2.404, 17.056], [2.64, 6.156, 18.081], [5.506, 4.278, 14.685], [4.813, 4.472, 22.451], [6.247, 0.971, 20.928], [10.06, 0.975, 22.452], [1.252, 8.038, 18.77], [2.408, 9.724, 20.442], [9.538, 8.112, 15.185], [10.063, 4.474, 22.45], [4.073, 6.203, 16.604], [3.786, 8.091, 18.209], [10.379, 2.727, 20.634], [1.544, 9.638, 16.664], [7.912, 10.029, 14.294], [8.914, 9.722, 22.026], [10.384, 9.727, 20.637], [5.131, 2.722, 20.637], [7.482, 9.73, 18.188], [8.95, 1.852, 17.224], [7.658, 6.224, 20.441], [10.382, 6.224, 20.631], [9.31, 6.735, 17.62], [5.382, 4.576, 16.664], [7.016, 7.518, 14.085], [7.614, 3.49, 14.292], [8.913, 2.724, 22.027], [5.132, 9.721, 20.634], [7.659, 9.718, 20.443], [7.622, 4.476, 22.397], [2.372, 7.972, 22.394], [2.353, 2.77, 18.336], [2.409, 6.22, 20.438], [10.568, 8.031, 16.895], [8.809, 4.35, 18.572], [5.133, 6.222, 20.634], [0.997, 0.977, 20.927], [5.517, 10.108, 17.179], [3.602, 1.044, 18.002], [1.307, 4.532, 18.765], [2.579, 9.664, 18.408], [10.574, 0.828, 16.936], [10.064, 7.972, 22.447], [6.829, 0.976, 18.892], [1.0, 7.973, 20.922], [6.251, 7.971, 20.927], [3.664, 6.221, 22.023], [3.662, 2.723, 22.026], [4.812, 7.971, 22.451], [7.669, 6.056, 18.396], [3.664, 9.72, 22.025], [7.656, 2.722, 20.444], [7.62, 0.972, 22.397], [5.256, 7.952, 16.74], [4.22, 2.836, 13.399], [4.317, 8.446, 15.059], [4.939, 7.277, 13.25], [2.534, 10.109, 14.35], [7.567, 3.951, 16.273], [10.172, 4.498, 16.725], [10.712, 0.682, 14.954], [3.132, 5.007, 12.892], [4.11, 1.125, 15.407], [9.708, 3.746, 14.483]]}, "run_times": ["melt and quench of 2 cells with the learned potential PET-MAD, 64 runs (154 atoms): 1,943 to 4,357 s each on 4 vCPUs (AMD EPYC, Intel Xeon).", "r²SCAN relaxation, 128 runs (154 atoms): 103 to 865 s each on 16 vCPUs (AMD EPYC, Intel Xeon).", "HSE06 single point, 4 runs (154 atoms): 361 to 417 s each on 16 vCPUs (AMD EPYC)."]}